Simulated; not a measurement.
{"formula": "CaYNi2Si4", "space_group": "Amm2", "property": "orbital make-up of the electronic states", "method": {"name": "r²SCAN, with Löwdin's projections of the states", "program": "our DFT code", "known_error": "In our tests on 61 crystals, our DFT code and VASP agreed within 0.05 eV on a centre and 1 point on a share nine times in ten, but another choice of orbitals often changes a share by 10 to 60% of itself, and typically moves a centre by 0.1 eV, or by 0.3 for an early metal's d and 0.7 for a metal's p."}, "notes": ["Our DFT code projects the states on free atoms' orbitals, made orthogonal by Löwdin's method, and our own script averages over energy, so counts and shares are approximate.", "A shell's centre is the mean energy of the middle 80% of its filled states, over all its element's atoms, and its marks are the means around their 10% and 90% points. Its count includes its share of the bonds, so a formally empty shell has one too.", "Energies are from the Fermi level, and states are counted down to −12 eV, or −17 for Y 4d and Si 3p. A shell may have gaps between its marks, so its centre is a mean and needn't be a level. Weight in a distant band can pull a mark far out, and the centre too.", "Densities of states are of both spins, and are converged to about 5%, except beside narrow peaks and in dips. Those at the Fermi level are averaged over about 0.1 eV, so beside a steep edge they take in its tail.", "The rest of the states lies in shells that aren't named, such as most elements' outer s, or in no orbital, as between the atoms. Most metals' empty p shells aren't projected on, so their neighbours' counts and shares take in part of that weight.", "The empty d shell of Ca is projected on for the shares, and not for the counts.", "The d shells of Ca and Y are wide enough to take in part of the neighbours' states, so their weight in the filled states and at the Fermi level can be too high."], "structure": {"cell": {"a": 3.926, "b": 4.029, "c": 16.588}, "sites": [["Ca", "2a", 0, 0, 0], ["Y", "2b", 0.5, 0, 0.2155], ["Ni", "2a", 0, 0, 0.7829], ["Ni", "2b", 0.5, 0, 0.4273], ["Si", "2a", 0, 0, 0.3559], ["Si", "2a", 0, 0, 0.6477], ["Si", "2b", 0.5, 0, 0.566], ["Si", "2b", 0.5, 0, 0.8563]], "relaxed_in": "r²SCAN", "starting_structure": "a calculated one from the Open Quantum Materials Database"}, "values": {"filled_shells": {"Y 4d": {"electrons_per_atom": 2.3, "centre_eV": -2.92, "lower_mark_eV": -8.3, "upper_mark_eV": -0.4}, "Ni 3d": {"electrons_per_atom": 8.9, "centre_eV": -2.56, "lower_mark_eV": -4.1, "upper_mark_eV": -1.3}, "Si 3p": {"electrons_per_atom": 3.1, "centre_eV": -3.56, "lower_mark_eV": -7.5, "upper_mark_eV": -0.9}}, "states_at_the_fermi_level_per_eV_per_atom": 0.33, "mean_states_per_eV_per_atom_in_ranges_from_the_fermi_level": {"−1.5 to 0 eV": 0.51, "−0.3 to 0 eV": 0.39, "0 to 0.3 eV": 0.31, "0 to 1.5 eV": 0.27}, "shares_at_the_fermi_level_percent": {"Si 3p": 35, "Ni 3d": 25, "Y 4d": 19, "Ca 3d": 9, "the rest": 13}, "states_at_the_fermi_level_per_eV_per_atom_of_its_element": {"Ca 3d": 0.25, "Y 4d": 0.49, "Ni 3d": 0.32, "Si 3p": 0.23}}, "ground_state": {"method": "r²SCAN", "program": "our DFT code", "energy_above_hull_meV_per_atom": 0, "magnetic_order": "none"}, "notes_on_the_results": {"notes": ["Within 1.5 eV of the Fermi level the density of states, per eV and atom and averaged over about 0.1 eV, is highest (0.70) at the lower end of that range. Within 1.5 eV of the Fermi level it is lowest (0.22) at +1.05 eV."]}, "run_times": {"this_property": ["Our DFT code, r²SCAN single point with density of states, 2 runs (8 atoms, 9×9×9 k-mesh, 17×17×17 k-mesh for the density of states): 44 to 58 s each on 16 vCPUs (AMD EPYC).", "Of these, the runs added for the analysis of the shells (methods run: r²SCAN) used 15 vCPU-minutes.", "Of these, the runs added for the analysis of the Fermi level (methods run: r²SCAN) used 12 vCPU-minutes.", "A calculation may also rest on runs that weren't added for it."]}}